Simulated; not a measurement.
{"material": "monolayer PbI₂ on Co(0001)", "family": "contacts to monolayer semiconductors", "design": {"channel": "PbI2", "contact": "Co", "face": null}, "system": "monolayer PbI₂ on Co(0001)", "channel": "PbI₂", "contact": "Co", "contact_structure": "hcp", "contact_face": "(0001)", "method": "One unstrained sheet on a slab of the contact, relaxed in r²SCAN+rVV10 by our DFT code, with 0.1 eV of Gaussian smearing, from a structure that the learned potential PET-MAD had chosen and relaxed. The Fermi level and the electrostatic potential are from r²SCAN+rVV10 single points in our DFT code. The work of separation is from r²SCAN+rVV10 single points on the whole and its two parts, in our DFT code. The free sheet's HSE06 band edges, from our DFT code, with spin–orbit shifts from HSE06 runs with and without the coupling in our DFT code, are placed by the electrostatic potential at the sheet's innermost atoms. The values are the cells' weighted mean. The check against measurements used spin–orbit shifts from r²SCAN+rVV10 in VASP, and wasn't repeated with the shifts that are used here.", "check_against_measurements": {"summary": "Against published spectra of 18 monolayers on clean conductors (such as those of Bruix et al.), hole barriers were 0.20 eV off (root mean square, and 0.64 at worst), and the change from one channel to another 0.13 eV off, while three monolayer transistors' electron barriers (Xing et al. and Liu et al.) were 0.16 to 0.63 eV under the calculated ones. The change from one contact to another is much less sure: in those spectra it was 0.23 eV off, no better than predicting no change (0.20), and in devices, mostly of thicker flakes that were calculated as one sheet, it was 0.34 eV off against 0.42, a gain that rests on one laboratory's series, with only 5 of 14 large calculated changes measured at half their size or more. One more measured contact gave no result, as its relaxation didn't settle. A later comparison, with one spectrum each of MoSSe, WSSe, PtTe₂, phosphorene, arsenene and PbI₂ (such as that of Sakano et al.), was worse: their hole barriers were 0.38 eV off (0.73 for phosphorene), and a change of channel 0.41 eV, against 0.73 for predicting none. Beyond those, only the dichalcogenides of Mo and W, PtSe₂, InSe and GaSe were compared. The other properties, the metallic compounds and most of the other contacts weren't.", "properties": {"electron barrier": {"bar": "missed, with an error of 0.23 eV in a change of contact in spectra, against 0.20 for predicting no change, though it met the bar in devices and, over all the spectra, for a change of channel", "least_change_taken_as_resolved": "0.45 eV"}, "hole barrier": {"bar": "missed, with an error of 0.23 eV in a change of contact in spectra, against 0.20 for predicting no change, though it met the bar in devices and, over all the spectra, for a change of channel", "least_change_taken_as_resolved": "0.45 eV"}}, "failed": {"a barrier's change between two contacts, against spectra": "an error in a change of 0.23 eV, against a bar of 0.40 and 0.20 for predicting no change, though it beat that against devices"}}, "limits": "This is an ideal, clean and static contact to an undoped sheet, unlike a metal that is evaporated straight onto one. The free sheet's edges are moved rigidly, which leaves out the contact's screening of the gap and the mixing of their states. Barriers read from transistors can be far lower. Only pure Fe, Co and Ni have spin, and no charge density wave is looked for, though a contact's free top layer can relax into one. The sheet can shift one thin slab's work function by up to about 0.3 eV.", "caution": "Some of these results are doubtful; see the notes after them.", "definitions": "The electron barrier is the sheet's conduction edge less the Fermi level, and the hole barrier the Fermi level less its valence edge. The spacing is between the two facing planes of atoms. The work of separation parts the two without letting either relax.", "free_sheet": {"structure": "1T", "lattice_A": [4.556, 4.556], "ionisation_energy_eV": 6.732, "electron_affinity_eV": 4.278}, "values": {"electron_barrier_eV": 0.452, "hole_barrier_eV": 2.002, "work_function_of_slab_underside_eV": 4.916, "vacuum_level_change_on_adding_sheet_eV": -0.397, "rigid_work_of_separation_J_per_m2": 1.123, "spacing_between_outer_planes_A": 2.506}, "cells": [{"contact_thickness": "5 planes", "contact_strains": [0.0257, 0.0257], "area_A2": 71.9, "weight": 0.5, "values": {"electron_barrier_eV": 0.426, "hole_barrier_eV": 2.028, "work_function_of_slab_underside_eV": 4.898, "vacuum_level_change_on_adding_sheet_eV": -0.41, "rigid_work_of_separation_J_per_m2": 1.186, "spacing_between_outer_planes_A": 2.462}, "largest_force_eV_per_A": 0.032, "structure_from_learned_potential": {"cell_A": [[9.111, 0.0, 0.0], [-4.556, 7.891, 0.0], [0.0, 0.0, 27.872]], "symbols": ["I", "Pb", "I", "I", "Pb", "I", "I", "Pb", "I", "I", "Pb", "I", "Co", "Co", "Co", "Co", "Co", "Co", "Co", "Co", "Co", "Co", "Co", "Co", "Co", "Co", "Co", "Co", "Co", "Co", "Co", "Co", "Co", "Co", "Co", "Co", "Co", "Co", "Co", "Co", "Co", "Co", "Co", "Co", "Co", "Co", "Co", "Co", "Co", "Co", "Co", "Co", "Co", "Co", "Co", "Co", "Co", "Co", "Co", "Co", "Co", "Co", "Co", "Co", "Co", "Co", "Co", "Co", "Co", "Co", "Co", "Co", "Co", "Co", "Co", "Co", "Co"], "positions_A": [[7.655, 0.57, 20.347], [7.535, 2.711, 16.906], [10.164, 0.98, 16.639], [4.844, 4.076, 20.668], [5.098, 6.607, 18.944], [7.725, 5.885, 16.673], [11.772, 0.325, 20.79], [11.456, 3.118, 19.174], [13.644, 1.786, 17.067], [9.394, 4.602, 20.872], [9.707, 7.154, 19.093], [11.73, 5.568, 16.816], [-0.038, -0.015, 14.547], [2.47, 0.619, 14.521], [0.693, 2.472, 14.573], [-1.057, 4.237, 14.594], [-2.834, 6.035, 14.551], [4.915, 1.226, 14.603], [3.185, 3.046, 14.513], [1.426, 4.835, 14.563], [-0.319, 6.701, 14.537], [7.346, 1.824, 14.505], [5.604, 3.632, 14.536], [3.885, 5.44, 14.57], [2.106, 7.312, 14.549], [-0.35, 1.416, 12.688], [2.103, 2.023, 12.688], [0.35, 3.844, 12.688], [-1.402, 5.665, 12.688], [-3.154, 7.486, 12.688], [4.556, 2.63, 12.688], [2.804, 4.451, 12.688], [1.051, 6.272, 12.688], [3.855, 0.202, 12.688], [7.009, 3.237, 12.688], [5.257, 5.058, 12.688], [3.504, 6.879, 12.688], [6.308, 0.809, 12.688], [0.0, 0.0, 10.768], [2.453, 0.607, 10.768], [0.701, 2.428, 10.768], [-1.051, 4.249, 10.768], [-2.804, 6.07, 10.768], [4.906, 1.214, 10.768], [3.154, 3.035, 10.768], [1.402, 4.856, 10.768], [-0.35, 6.677, 10.768], [7.359, 1.821, 10.768], [5.607, 3.642, 10.768], [3.855, 5.463, 10.768], [2.103, 7.284, 10.768], [-0.35, 1.416, 8.848], [2.103, 2.023, 8.848], [0.35, 3.844, 8.848], [-1.402, 5.665, 8.848], [-3.154, 7.486, 8.848], [4.556, 2.63, 8.848], [2.804, 4.451, 8.848], [1.051, 6.272, 8.848], [3.855, 0.202, 8.848], [7.009, 3.237, 8.848], [5.257, 5.058, 8.848], [3.504, 6.879, 8.848], [6.308, 0.809, 8.848], [0.0, 0.0, 7.0], [2.453, 0.607, 7.0], [0.701, 2.428, 7.0], [-1.051, 4.249, 7.0], [-2.804, 6.07, 7.0], [4.906, 1.214, 7.0], [3.154, 3.035, 7.0], [1.402, 4.856, 7.0], [-0.35, 6.677, 7.0], [7.359, 1.821, 7.0], [5.607, 3.642, 7.0], [3.855, 5.463, 7.0], [2.103, 7.284, 7.0]]}, "structure_after_dft": {"cell_A": [[9.111, 0.0, 0.0], [-4.556, 7.891, 0.0], [0.0, 0.0, 27.872]], "symbols": ["I", "Pb", "I", "I", "Pb", "I", "I", "Pb", "I", "I", "Pb", "I", "Co", "Co", "Co", "Co", "Co", "Co", "Co", "Co", "Co", "Co", "Co", "Co", "Co", "Co", "Co", "Co", "Co", "Co", "Co", "Co", "Co", "Co", "Co", "Co", "Co", "Co", "Co", "Co", "Co", "Co", "Co", "Co", "Co", "Co", "Co", "Co", "Co", "Co", "Co", "Co", "Co", "Co", "Co", "Co", "Co", "Co", "Co", "Co", "Co", "Co", "Co", "Co", "Co", "Co", "Co", "Co", "Co", "Co", "Co", "Co", "Co", "Co", "Co", "Co", "Co"], "positions_A": [[7.391, 0.737, 20.714], [7.71, 2.439, 17.005], [10.509, 1.046, 17.039], [4.494, 4.349, 21.169], [4.959, 6.844, 19.396], [7.634, 5.706, 17.001], [11.595, 0.807, 21.078], [11.293, 3.505, 19.34], [13.648, 2.832, 17.077], [9.106, 5.155, 20.847], [9.438, 7.658, 19.11], [11.677, 6.172, 17.22], [0.005, 0.019, 14.61], [2.448, 0.611, 14.606], [0.702, 2.424, 14.654], [-1.034, 4.221, 14.668], [-2.801, 6.061, 14.617], [4.914, 1.211, 14.645], [3.181, 3.041, 14.614], [1.414, 4.857, 14.601], [-0.36, 6.68, 14.626], [7.336, 1.798, 14.565], [5.61, 3.642, 14.63], [3.854, 5.486, 14.607], [2.102, 7.293, 14.64], [-0.35, 1.416, 12.713], [2.103, 2.023, 12.713], [0.35, 3.844, 12.713], [-1.402, 5.665, 12.713], [-3.154, 7.486, 12.713], [4.556, 2.63, 12.713], [2.804, 4.451, 12.713], [1.051, 6.272, 12.713], [3.855, 0.202, 12.713], [7.009, 3.237, 12.713], [5.257, 5.058, 12.713], [3.504, 6.879, 12.713], [6.308, 0.809, 12.713], [0.0, 0.0, 10.72], [2.453, 0.607, 10.72], [0.701, 2.428, 10.72], [-1.051, 4.249, 10.72], [-2.804, 6.07, 10.72], [4.906, 1.214, 10.72], [3.154, 3.035, 10.72], [1.402, 4.856, 10.72], [-0.35, 6.677, 10.72], [7.359, 1.821, 10.72], [5.607, 3.642, 10.72], [3.855, 5.463, 10.72], [2.103, 7.284, 10.72], [-0.35, 1.416, 8.728], [2.103, 2.023, 8.728], [0.35, 3.844, 8.728], [-1.402, 5.665, 8.728], [-3.154, 7.486, 8.728], [4.556, 2.63, 8.728], [2.804, 4.451, 8.728], [1.051, 6.272, 8.728], [3.855, 0.202, 8.728], [7.009, 3.237, 8.728], [5.257, 5.058, 8.728], [3.504, 6.879, 8.728], [6.308, 0.809, 8.728], [0.0, 0.0, 6.83], [2.453, 0.607, 6.83], [0.701, 2.428, 6.83], [-1.051, 4.249, 6.83], [-2.804, 6.07, 6.83], [4.906, 1.214, 6.83], [3.154, 3.035, 6.83], [1.402, 4.856, 6.83], [-0.35, 6.677, 6.83], [7.359, 1.821, 6.83], [5.607, 3.642, 6.83], [3.855, 5.463, 6.83], [2.103, 7.284, 6.83]]}}, {"contact_thickness": "6 planes", "contact_strains": [0.0257, 0.0257], "area_A2": 71.9, "weight": 0.5, "values": {"electron_barrier_eV": 0.478, "hole_barrier_eV": 1.976, "work_function_of_slab_underside_eV": 4.933, "vacuum_level_change_on_adding_sheet_eV": -0.383, "rigid_work_of_separation_J_per_m2": 1.061, "spacing_between_outer_planes_A": 2.549}, "largest_force_eV_per_A": 0.027, "structure_from_learned_potential": {"cell_A": [[9.111, 0.0, 0.0], [-4.556, 7.891, 0.0], [0.0, 0.0, 29.836]], "symbols": ["I", "Pb", "I", "I", "Pb", "I", "I", "Pb", "I", "I", "Pb", "I", "Co", "Co", "Co", "Co", "Co", "Co", "Co", "Co", "Co", "Co", "Co", "Co", "Co", "Co", "Co", "Co", "Co", "Co", "Co", "Co", "Co", "Co", "Co", "Co", "Co", "Co", "Co", "Co", "Co", "Co", "Co", "Co", "Co", "Co", "Co", "Co", "Co", "Co", "Co", "Co", "Co", "Co", "Co", "Co", "Co", "Co", "Co", "Co", "Co", "Co", "Co", "Co", "Co", "Co", "Co", "Co", "Co", "Co", "Co", "Co", "Co", "Co", "Co", "Co", "Co", "Co", "Co", "Co", "Co", "Co", "Co", "Co", "Co", "Co", "Co", "Co", "Co", "Co"], "positions_A": [[5.044, 3.93, 22.544], [5.101, 6.486, 20.838], [7.731, 5.82, 18.578], [3.108, 8.257, 22.346], [3.034, 10.533, 18.818], [5.69, 8.863, 18.546], [9.492, 4.29, 22.836], [9.781, 6.855, 21.071], [11.76, 5.303, 18.757], [7.268, 7.972, 22.726], [7.076, 10.777, 21.123], [9.251, 9.375, 19.054], [-0.038, -0.016, 16.466], [2.481, 0.624, 16.423], [0.686, 2.465, 16.476], [-1.06, 4.228, 16.505], [-2.835, 6.034, 16.457], [4.915, 1.22, 16.52], [3.184, 3.049, 16.411], [1.426, 4.841, 16.47], [-0.318, 6.693, 16.446], [7.344, 1.816, 16.406], [5.602, 3.625, 16.438], [3.878, 5.451, 16.484], [2.111, 7.317, 16.437], [-0.35, 1.416, 14.595], [2.103, 2.023, 14.595], [0.35, 3.844, 14.595], [-1.402, 5.665, 14.595], [-3.154, 7.486, 14.595], [4.556, 2.63, 14.595], [2.804, 4.451, 14.595], [1.051, 6.272, 14.595], [3.855, 0.202, 14.595], [7.009, 3.237, 14.595], [5.257, 5.058, 14.595], [3.504, 6.879, 14.595], [6.308, 0.809, 14.595], [0.0, 0.0, 12.676], [2.453, 0.607, 12.676], [0.701, 2.428, 12.676], [-1.051, 4.249, 12.676], [-2.804, 6.07, 12.676], [4.906, 1.214, 12.676], [3.154, 3.035, 12.676], [1.402, 4.856, 12.676], [-0.35, 6.677, 12.676], [7.359, 1.821, 12.676], [5.607, 3.642, 12.676], [3.855, 5.463, 12.676], [2.103, 7.284, 12.676], [-0.35, 1.416, 10.766], [2.103, 2.023, 10.766], [0.35, 3.844, 10.766], [-1.402, 5.665, 10.766], [-3.154, 7.486, 10.766], [4.556, 2.63, 10.766], [2.804, 4.451, 10.766], [1.051, 6.272, 10.766], [3.855, 0.202, 10.766], [7.009, 3.237, 10.766], [5.257, 5.058, 10.766], [3.504, 6.879, 10.766], [6.308, 0.809, 10.766], [0.0, 0.0, 8.848], [2.453, 0.607, 8.848], [0.701, 2.428, 8.848], [-1.051, 4.249, 8.848], [-2.804, 6.07, 8.848], [4.906, 1.214, 8.848], [3.154, 3.035, 8.848], [1.402, 4.856, 8.848], [-0.35, 6.677, 8.848], [7.359, 1.821, 8.848], [5.607, 3.642, 8.848], [3.855, 5.463, 8.848], [2.103, 7.284, 8.848], [-0.35, 1.416, 7.0], [2.103, 2.023, 7.0], [0.35, 3.844, 7.0], [-1.402, 5.665, 7.0], [-3.154, 7.486, 7.0], [4.556, 2.63, 7.0], [2.804, 4.451, 7.0], [1.051, 6.272, 7.0], [3.855, 0.202, 7.0], [7.009, 3.237, 7.0], [5.257, 5.058, 7.0], [3.504, 6.879, 7.0], [6.308, 0.809, 7.0]]}, "structure_after_dft": {"cell_A": [[9.111, 0.0, 0.0], [-4.556, 7.891, 0.0], [0.0, 0.0, 29.836]], "symbols": ["I", "Pb", "I", "I", "Pb", "I", "I", "Pb", "I", "I", "Pb", "I", "Co", "Co", "Co", "Co", "Co", "Co", "Co", "Co", "Co", "Co", "Co", "Co", "Co", "Co", "Co", "Co", "Co", "Co", "Co", "Co", "Co", "Co", "Co", "Co", "Co", "Co", "Co", "Co", "Co", "Co", "Co", "Co", "Co", "Co", "Co", "Co", "Co", "Co", "Co", "Co", "Co", "Co", "Co", "Co", "Co", "Co", "Co", "Co", "Co", "Co", "Co", "Co", "Co", "Co", "Co", "Co", "Co", "Co", "Co", "Co", "Co", "Co", "Co", "Co", "Co", "Co", "Co", "Co", "Co", "Co", "Co", "Co", "Co", "Co", "Co", "Co", "Co", "Co"], "positions_A": [[4.937, 3.956, 23.133], [5.222, 6.441, 21.329], [7.802, 5.757, 18.962], [3.196, 8.246, 22.728], [3.241, 10.477, 19.033], [5.823, 8.779, 18.976], [9.382, 4.351, 22.937], [9.834, 6.968, 21.328], [11.933, 5.454, 19.216], [7.384, 8.059, 23.114], [7.146, 10.81, 21.436], [9.352, 9.616, 19.333], [-0.011, 0.017, 16.581], [2.44, 0.605, 16.556], [0.701, 2.428, 16.59], [-1.037, 4.229, 16.617], [-2.802, 6.055, 16.565], [4.911, 1.22, 16.617], [3.162, 3.035, 16.535], [1.42, 4.855, 16.574], [-0.35, 6.673, 16.572], [7.345, 1.826, 16.551], [5.609, 3.638, 16.553], [3.857, 5.465, 16.588], [2.105, 7.307, 16.556], [-0.35, 1.416, 14.678], [2.103, 2.023, 14.678], [0.35, 3.844, 14.678], [-1.402, 5.665, 14.678], [-3.154, 7.486, 14.678], [4.556, 2.63, 14.678], [2.804, 4.451, 14.678], [1.051, 6.272, 14.678], [3.855, 0.202, 14.678], [7.009, 3.237, 14.678], [5.257, 5.058, 14.678], [3.504, 6.879, 14.678], [6.308, 0.809, 14.678], [0.0, 0.0, 12.633], [2.453, 0.607, 12.633], [0.701, 2.428, 12.633], [-1.051, 4.249, 12.633], [-2.804, 6.07, 12.633], [4.906, 1.214, 12.633], [3.154, 3.035, 12.633], [1.402, 4.856, 12.633], [-0.35, 6.677, 12.633], [7.359, 1.821, 12.633], [5.607, 3.642, 12.633], [3.855, 5.463, 12.633], [2.103, 7.284, 12.633], [-0.35, 1.416, 10.704], [2.103, 2.023, 10.704], [0.35, 3.844, 10.704], [-1.402, 5.665, 10.704], [-3.154, 7.486, 10.704], [4.556, 2.63, 10.704], [2.804, 4.451, 10.704], [1.051, 6.272, 10.704], [3.855, 0.202, 10.704], [7.009, 3.237, 10.704], [5.257, 5.058, 10.704], [3.504, 6.879, 10.704], [6.308, 0.809, 10.704], [0.0, 0.0, 8.664], [2.453, 0.607, 8.664], [0.701, 2.428, 8.664], [-1.051, 4.249, 8.664], [-2.804, 6.07, 8.664], [4.906, 1.214, 8.664], [3.154, 3.035, 8.664], [1.402, 4.856, 8.664], [-0.35, 6.677, 8.664], [7.359, 1.821, 8.664], [5.607, 3.642, 8.664], [3.855, 5.463, 8.664], [2.103, 7.284, 8.664], [-0.35, 1.416, 6.774], [2.103, 2.023, 6.774], [0.35, 3.844, 6.774], [-1.402, 5.665, 6.774], [-3.154, 7.486, 6.774], [4.556, 2.63, 6.774], [2.804, 4.451, 6.774], [1.051, 6.272, 6.774], [3.855, 0.202, 6.774], [7.009, 3.237, 6.774], [5.257, 5.058, 6.774], [3.504, 6.879, 6.774], [6.308, 0.809, 6.774]]}}], "notes_on_the_results": {"notes": ["a bond in the sheet has changed by over 10%, so the barriers only say where the free sheet's edges would lie"]}, "run_times": ["starting structure from the learned potential PET-MAD, 2 runs (77 to 90 atoms): 96 to 145 s each on 16 vCPUs (AMD EPYC).", "r²SCAN+rVV10 relaxation in our DFT code, 2 runs (77 to 90 atoms): 1,530 to 2,326 s each on 60 vCPUs (AMD EPYC).", "r²SCAN+rVV10 single point in our DFT code, 2 runs (77 to 90 atoms): 1,210 to 2,120 s each on 60 vCPUs (AMD EPYC).", "r²SCAN+rVV10 single points on the whole and its two parts in our DFT code, 2 runs (77 to 90 atoms): 397 to 584 s each on 60 vCPUs (AMD EPYC).", "HSE06 run on the free sheet of PbI₂ for its spin–orbit shifts, without the coupling, started from r²SCAN, in our DFT code (3 atoms): 760 s on 16 vCPUs (Intel Xeon).", "HSE06 run on the free sheet of PbI₂ for its spin–orbit shifts, with the coupling, started from r²SCAN, in our DFT code (3 atoms): 3,174 s on 16 vCPUs (Intel Xeon)."]}